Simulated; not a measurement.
{"formula": "Cs2HgSiTe4", "space_group": "I-42m", "property": "refractive index and optical absorption", "method": {"name": "r²SCAN+rVV10 by independent particles, moved to HSE06's gap, without excitons, local fields, phonons or spin–orbit coupling", "program": "dft", "known_error": "In our tests on 54 crystals with direct gaps over 1.2 eV, it missed the refractive index measured below the gap by 3% on average, while Abbe numbers were about a quarter too high, and absorption near the edge was often only half the measured."}, "notes": ["If p, d or f levels of Hg and Te form a band edge, spin–orbit coupling mixes them, which can brighten a weak or forbidden transition, though not one that parity forbids, and can shrink the spread between polarisations.", "The onsets share the error of HSE06's gap. In our tests on 150 semiconductors to which it gave 1 to 4 eV, HSE06 missed the measured gap by 0.3 eV on average, and was up to about 1 eV too narrow in ionic ones.", "Coordinates of k are in the reciprocal axes of the conventional cell.", "The remaining notes are on the crystal's structure and ground state.", "Without spin–orbit coupling, a narrow gap in r²SCAN+rVV10 of a compound of Sb, Te, Hg or Tl can be too wide as well as too narrow.", "With spin–orbit coupling a gap in r²SCAN+rVV10 is usually too narrow, so it needn't be nearer the real one than the gap without."], "caution": "Some of these results are doubtful; see the notes after them.", "structure": {"cell": {"a": 9.019, "c": 7.376}, "sites": [["Cs", "4c", 0, 0.5, 0], ["Hg", "2a", 0, 0, 0], ["Si", "2b", 0, 0, 0.5], ["Te", "8i", 0.1556, 0.1556, 0.283]], "relaxed_in": "r²SCAN+rVV10", "starting_structure": "a calculated one, made by putting other elements into a structure from the Materials Project or the Crystallography Open Database and relaxing it with the learned potential PET-OMat"}, "values": {"refractive_index_at_long_wavelengths": 2.54, "electronic_permittivity": 6.46, "refractive_index_at_589_nm": 2.98, "refractive_index_at_589_nm_by_polarisation": {"across c": 2.9, "along c": 3.14}, "birefringence_at_long_wavelengths": 0.299, "birefringence_at_589_nm": 0.242, "abbe_number": null, "onset_of_direct_absorption_at_1_per_μm_eV": 2.1, "onset_above_band_gap_eV": 0.46, "onset_of_direct_absorption_at_10_per_μm_eV": 2.43, "direct_absorption_at_589_nm_per_μm": 1.0, "efficiency_of_an_ideal_solar_cell_0.5_μm_thick_by_direct_absorption_percent": 16.3}, "ground_state": {"method": "r²SCAN+rVV10", "program": "dft", "energy_above_hull_meV_per_atom": 6, "magnetic_order": "none"}, "notes_on_the_results": {"notes": ["Every transition is moved up by 0.46 eV, which makes the least direct gap 1.97 eV, as in HSE06. The band gap in HSE06 is 1.65 eV, and without phonons nothing is absorbed between the two.", "The transition across r²SCAN+rVV10's least direct gap, at the zone-boundary point k = (1, 0, 0), is weak: its Kane energy 2|p|²/m is 0.52 eV, as a mean over polarisations (0.78 across c and 0.00 along c). That is summed over the 2 transitions within about 0.03 eV of the lowest. The first transition at that point whose mean Kane energy is 1 eV or more lies 2.17 eV higher.", "Some polarisation reaches 1 per μm at 2.03 eV, and at 2.33 eV all of them do, a spread of 0.29 eV. By axis, it is first reached at 2.03 eV across c and 2.33 eV along c.", "Up to 9 eV, the mean ε₂, smoothed by 0.1 eV, has peaks of 3.1 at 2.6 eV, 7.5 at 3.5 eV, 6.6 at 4.1 eV and 10 at 5.2 eV.", "Light of 589 nm lies above the direct gap, so the index there is the real part of a complex one, which we haven't tested and which can change fast with the wavelength. The mean index rises by 0.2725 from 656 to 486 nm, for an Abbe number of 7.3, which doesn't count, since the crystal absorbs at or near those wavelengths.", "Sunlight (AM1.5G) offers 24.2 mA/cm² above the band gap of 1.65 eV, of which a film 500 nm thick on a mirror, with no reflection at its front, absorbs 13.3 by direct transitions. With only the radiative loss of a perfect absorber with that gap, a film's efficiency would be 16.3%. With so indirect a gap a real film also absorbs with a phonon's help, as silicon does, and could be far more efficient.", "Spin–orbit coupling, which is left out, narrows the least direct gap by 0.07 eV, and may move the onsets by as much."]}, "run_times": {"this_property": ["HSE06 single point with band energies (8 atoms, 45 k-points, bands at 5 k-points): 32 s on 16 vCPUs (Intel Xeon).", "r²SCAN+rVV10 single point with independent-particle optics (8 atoms, 63 k-points, 104 bands, k·p interpolation between the k-points): 60 s on 4 vCPUs (Intel Xeon).", "r²SCAN+rVV10 single point with independent-particle optics (8 atoms, 63 k-points, 1 k-point for the optics, 18 empty bands): 32 s on 4 vCPUs (Intel Xeon).", "Together these used 15 vCPU-minutes."]}}